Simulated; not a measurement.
{"formula": "MgFeBr4", "space_group": "C2/m", "property": "effective masses", "method": {"name": "r²SCAN+U+rVV10 without spin–orbit coupling or phonons, as the bare bands' conductivity masses, averaged over each edge's carriers at 300 K", "program": "The DFT code and BoltzTraP2 26.3.1"}, "notes": ["The layers lie in the ab plane.", "A carrier's mass is the harmonic mean over directions.", "The distance to the next band is the least at one k-point, among the states within 0.1 eV of the edge.", "A density-of-states mass is that of one band with both spins which would hold as many carriers.", "The moments are held in their order, which a real crystal may have lost at 300 K. Another order, even of nearly the same energy, can halve or double a heavy mass.", "Values are capped at 50 mₑ. A heavier mass is only rough, and the interpolation's noise can make it far too light.", "These masses can depend strongly on the U, and with the same U two codes differed by a quarter in one of our tests. Real carriers in such a crystal may hop as small polarons, which are left out.", "Coordinates of k are in the reciprocal axes of the conventional cell.", "The remaining notes are on the crystal's structure and ground state.", "In our tests on five chlorides and bromides, the gap in r²SCAN with a U was up to 1.5 eV too narrow.", "r²SCAN+U+rVV10 can choose the wrong magnetic order, or give one to a crystal that really has none.", "With a U, an order of the d orbitals can distort a crystal far more than it really does."], "caution": "Some of these results are doubtful; see the notes after them.", "values": {"electron_mass_mₑ": 2.1, "electron_masses_by_direction_mₑ": {"along b": 0.79, "along a": 7.1, "normal to the ab plane": "over 50"}, "electron_mass_within_layers_mₑ": 1.4, "electron_density_of_states_mass_mₑ": 2.3, "effective_density_of_conduction_states_at_300_K_per_cm3": 8.8e+19, "conduction_bottom_at": "zone-boundary point k = (1, 0, −0.5)", "distance_to_the_next_conduction_band_of_its_spin_eV": 0.83, "distance_to_the_conduction_bottom_of_the_other_spin_eV": 1.77, "hole_mass_mₑ": 4.2, "hole_masses_by_direction_mₑ": {"along a": 1.9, "along b": 5.6, "normal to the ab plane": "over 50"}, "hole_mass_within_layers_mₑ": 2.8, "hole_density_of_states_mass_mₑ": 5.3, "effective_density_of_valence_states_at_300_K_per_cm3": 3.1e+20, "valence_top_at": "near k = (0, 0.4, 0.5)", "distance_to_the_next_valence_band_of_its_spin_eV": 0.0, "distance_to_the_valence_top_of_the_other_spin_eV": 0.04}, "structure": {"cell": {"a": 6.613, "b": 3.777, "c": 12.706, "beta": 100.27}, "sites": [["Mg", "2a", 0, 0, 0], ["Fe", "2d", 0, 0.5, 0.5], ["Br", "4i", 0.2059, 0, 0.6186], ["Br", "4i", 0.3744, 0, 0.1208]], "relaxed_in": "r²SCAN+U+rVV10 (U = 2.5 eV on Fe)", "starting_structure": "a calculated one, made by putting other elements into a structure from the Materials Project or the Crystallography Open Database and relaxing it with the learned potential PET-OMat"}, "ground_state": {"method": "r²SCAN+U+rVV10", "program": "dft", "energy_above_hull_meV_per_atom": 1, "magnetic_order": "ferromagnetic", "kind_of_order_is_decided_in_this_method": false}, "notes_on_the_results": {"notes": ["Electrons, whose edge lies at the zone-boundary point k = (1, 0, −0.5): 0.79 mₑ along b, 7.09 along a and 700 normal to the ab plane, with a harmonic mean of 2.14. Within the layers the mass runs from 0.79 mₑ along b to 7.09 along a, with a harmonic mean of 1.43. Their density-of-states mass, that of one band with both spins which would hold as many carriers as all their valleys do, is 2.31 mₑ. At the edge's own wavevector, the next band of its spin lies 0.95 eV higher. Among the states within 0.1 eV of the edge, that vertical distance falls to about 0.83 eV. The other spin's edge lies about 1.77 eV higher.", "Holes, whose edge lies at a point near k = (0, 0.4, 0.5): 1.86 mₑ along a, 5.57 along b and 610 normal to the ab plane, with a harmonic mean of 4.17. Within the layers the mass runs from 1.86 mₑ along a to 5.57 along b, with a harmonic mean of 2.78. Their density-of-states mass, that of one band with both spins which would hold as many carriers as all their valleys do, is 5.30 mₑ. At the edge's own wavevector, the next band of its spin lies 1.10 eV lower. Among the states within 0.1 eV of the edge, that vertical distance falls to zero. The other spin's edge lies about 0.04 eV lower.", "HSE06 puts the conduction bottom at zone-boundary point k = (0.5, 0.5, 0), so the electrons' masses may differ from these.", "HSE06 puts the valence top near k = (0.5, 0.3, −0.5), so the holes' masses may differ from these.", "The remaining notes are on the crystal's structure and ground state.", "The crystal's structure is within 0.1 Å of space group R-3m.", "The crystal's relaxation began in space group R-3m with 6 atoms in the primitive cell, and didn't keep that symmetry.", "The magnetic order is undecided, since the lowest states are too close to rank with confidence."], "on_the_method": {"known_error": "We have no test on magnets or on bands as narrow as its holes', whose masses depend strongly on the functional and the U, and whose real carriers often hop as small polarons."}}, "run_times": {"this_property": ["r²SCAN+U+rVV10 single point with band energies, 6 runs (6 atoms, 240 k-points, spin-polarised): from 8 s (bands at 1 k-point) to 15 s (bands at 290 k-points) on 16 vCPUs, summing to 69 s.", "BoltzTraP2, band interpolation and Boltzmann transport (6 atoms, 4 bands, 606 irreducible k-points): 11 s on 4 vCPUs (AMD EPYC).", "Together these used 19 vCPU-minutes."]}}